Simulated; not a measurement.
{"formula": "Ag2Au4Zn", "space_group": "Cmmm", "property": "orbital make-up of the electronic states", "method": {"name": "r²SCAN, with Löwdin's projections of the states", "program": "our DFT code", "known_error": "In our tests on 61 crystals, our DFT code and VASP agreed within 0.05 eV on a centre and 1 point on a share nine times in ten, but another choice of orbitals often changes a share by 10 to 60% of itself, and typically moves a centre by 0.1 eV, or by 0.3 for an early metal's d and 0.7 for a metal's p."}, "notes": ["Our DFT code projects the states on free atoms' orbitals, made orthogonal by Löwdin's method, and our own script averages over energy, so counts and shares are approximate.", "A shell's centre is the mean energy of the middle 80% of its filled states, over all its element's atoms, and its marks are the means around their 10% and 90% points. Its count includes its share of the bonds, so a formally empty shell has one too.", "In our tests against measurement (in arXiv:1505.05245 and arXiv:2007.11150), r²SCAN put the d states of Zn and Cd 1.6 to 3.2 eV too high.", "Energies are from the Fermi level, and states are counted down to −12 eV, or −17 for Zn 3d. A shell may have gaps between its marks, so its centre is a mean and needn't be a level. Weight in a distant band can pull a mark far out, and the centre too.", "Densities of states are of both spins, and are converged to about 5%, except beside narrow peaks and in dips. Those at the Fermi level are averaged over about 0.1 eV, so beside a steep edge they take in its tail.", "These states are calculated without spin–orbit coupling, which would split Au 5d."], "caution": "Some of these results are doubtful; see the notes after them.", "structure": {"cell": {"a": 2.898, "b": 28.995, "c": 2.868}, "sites": [["Ag", "4i", 0, 0.2087, 0], ["Au", "4i", 0, 0.0621, 0], ["Au", "4j", 0, 0.3625, 0.5], ["Zn", "2c", 0.5, 0, 0.5]], "relaxed_in": "r²SCAN", "starting_structure": "a calculated one from the Alexandria database"}, "values": {"filled_shells": {"Ag 4d": {"electrons_per_atom": 9.9, "centre_eV": -4.57, "lower_mark_eV": -6.0, "upper_mark_eV": -3.1}, "Au 5d": {"electrons_per_atom": 9.8, "centre_eV": -4.56, "lower_mark_eV": -6.5, "upper_mark_eV": -2.7}, "Zn 3d": {"electrons_per_atom": 10.0, "centre_eV": -7.94, "lower_mark_eV": -8.4, "upper_mark_eV": -6.8}}, "states_at_the_fermi_level_per_eV_per_atom": 0.26, "mean_states_per_eV_per_atom_in_ranges_from_the_fermi_level": {"−1.5 to 0 eV": 0.26, "−0.3 to 0 eV": 0.25, "0 to 0.3 eV": 0.26, "0 to 1.5 eV": 0.26}, "shares_at_the_fermi_level_percent": {"Au 5d": 17, "Ag 4d": 4, "the rest": 79}, "states_at_the_fermi_level_per_eV_per_atom_of_its_element": {"Ag 4d": 0.036, "Au 5d": 0.078, "Zn 3d": 0.006}}, "ground_state": {"method": "r²SCAN", "program": "our DFT code", "energy_above_hull_meV_per_atom": 60, "magnetic_order": "none"}, "repeats": [{"of": "the analysis of the shells", "report": ["Our own script projected VASP's r²SCAN states of our DFT code's structure on free atoms' orbitals, made orthogonal by Löwdin's method, so counts and shares are approximate.", "Filled states per atom, of the shells that this analysis covers, with their centre, and in brackets their mean energies around the 10% and the 90% mark: Ag 4d, 9.9 electrons at −4.56 eV (−5.97 to −3.06); Au 5d, 9.8 electrons at −4.58 eV (−6.49 to −2.76); Zn 3d, 10.0 electrons at −7.95 eV (−8.35 to −6.79).", "Energies are from the Fermi level, and states are counted down to −12 eV, or −17 for Zn 3d. A shell may have gaps between its marks, and a little weight in a distant band can pull either one far out."]}, {"of": "the analysis of the Fermi level", "report": ["Our own script projected VASP's r²SCAN states of our DFT code's structure on free atoms' orbitals, made orthogonal by Löwdin's method, so counts and shares are approximate.", "States at the Fermi level, per eV and per atom of each element: Ag 4d 0.036, Au 5d 0.077 and Zn 3d 0.006. So the states there are 4% Ag 4d, 17% Au 5d and 79% in other orbitals.", "All the states, of both spins, per eV and atom: 0.266 at the Fermi level. Below it they average 0.251 over 0.3 eV and 0.259 over 1.5 eV, and above it 0.260 and 0.257.", "Within 1.5 eV of the Fermi level, and averaged over about 0.1 eV, that density is highest (0.27) at +0.85 eV. It is lowest (0.25) at +0.65 eV."]}], "notes_on_the_results": {"notes": ["Within 1.5 eV of the Fermi level the density of states, per eV and atom and averaged over about 0.1 eV, is highest (0.27) at −0.70 eV. Within 1.5 eV of the Fermi level it is lowest (0.25) at +0.65 eV.", "The rest of the states lies in shells that aren't named, such as most elements' outer s, or in no orbital, as between the atoms. At the Fermi level it is so large that the named shells are a poor description. Most metals' empty p shells aren't projected on, so their neighbours' counts and shares take in part of that weight."]}, "run_times": {"this_property": ["Our DFT code, r²SCAN single point with density of states (7 atoms, 12×12×12 k-mesh, 23×23×23 k-mesh for the density of states): 79 s on 16 vCPUs (Intel Xeon)."]}}